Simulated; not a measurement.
{"formula": "LaF3", "space_group": "Pmmn", "property": "Seebeck coefficient against doping and temperature", "of": {"carriers": "electrons"}, "method": {"name": "Boltzmann equation at a constant relaxation time, on HSE06's bands with spin–orbit coupling, as our own script fitted them to its levels and r²SCAN's", "program": "The DFT code and BoltzTraP2 26.3.1", "known_error": "In our only tests with gaps over 1 eV in r²SCAN, on three oxides and TiCoSb, whose gaps reach 2.2 eV, it fell short of all 14 measured coefficients, typically by a third."}, "notes": ["BoltzTraP2 interpolated the bands from 155 k-points that symmetry leaves distinct, and misses further points near the edges by about 2 meV.", "Each mass is that of one parabolic band with as many electrons and the same conductivity or Seebeck coefficient.", "The values without an axis are for grains of all orientations side by side.", "While one sign of carrier conducts, the coefficient depends on how the relaxation time changes with energy, and not on its length. The second set of values has scattering in proportion to the density of states, which in doped crystals missed measurements by more, nearly always falling short, and sometimes had the wrong sign.", "Doping only moves the Fermi level in the static crystal's bands, which is crude at 10²¹ per cm³. Phonon drag and polarons are left out, and whether the crystal can be so doped or so heated isn't calculated.", "The remaining notes are on the crystal's structure and ground state.", "The gap of a halide in r²SCAN is typically 25 to 35% too narrow, by our tests."], "caution": "Some of these results are doubtful; see the notes after them.", "structure": {"origin_choice": 2, "cell": {"a": 4.149, "b": 5.262, "c": 4.642}, "sites": [["La", "2a", 0.25, 0.25, 0.224], ["F", "2b", 0.25, 0.75, 0.116], ["F", "4e", 0.25, 0.0031, 0.6715]], "relaxed_in": "r²SCAN", "starting_structure": "a calculated one from the Materials Project"}, "values": {"net_doping_per_cm3": [1e+18, 1e+19, 1e+20, 1e+21], "seebeck_coefficient_microvolt_per_K": {"300 K": [-600, -402, -213, -83], "600 K": [-716, -518, -323, -156], "900 K": [-785, -587, -390, -205]}, "seebeck_coefficient_with_scattering_by_density_of_states_microvolt_per_K": {"300 K": [-539, -342, -155, 2], "600 K": [-631, -433, -238, -59], "900 K": [-697, -499, -302, -114]}, "seebeck_coefficient_by_axis_microvolt_per_K": {"a": {"300 K": [-592, -395, -204, -72], "600 K": [-700, -502, -308, -140], "900 K": [-769, -570, -374, -189]}, "b": {"300 K": [-610, -412, -224, -98], "600 K": [-739, -541, -346, -179], "900 K": [-810, -612, -415, -228]}, "c": {"300 K": [-600, -403, -213, -80], "600 K": [-709, -511, -316, -145], "900 K": [-774, -576, -379, -192]}}, "conductivity_over_relaxation_time_1e18_per_ohm_m_s": {"300 K": [0.018, 0.18, 1.8, 13], "600 K": [0.013, 0.13, 1.3, 10], "900 K": [0.0089, 0.088, 0.87, 7.6]}, "conductivity_over_relaxation_time_by_axis_1e18_per_ohm_m_s": {"a": {"300 K": [0.021, 0.21, 2.0, 13], "600 K": [0.013, 0.13, 1.3, 9.7], "900 K": [0.0085, 0.085, 0.83, 6.9]}, "b": {"300 K": [0.016, 0.16, 1.5, 13], "600 K": [0.013, 0.13, 1.2, 11], "900 K": [0.0097, 0.097, 0.96, 8.8]}, "c": {"300 K": [0.019, 0.19, 1.8, 13], "600 K": [0.013, 0.13, 1.3, 9.8], "900 K": [0.0084, 0.084, 0.83, 7.0]}}, "fermi_level_above_the_conduction_band_bottom_eV": {"300 K": [-0.12, -0.06, 0.01, 0.12], "600 K": [-0.3, -0.18, -0.06, 0.08], "900 K": [-0.53, -0.35, -0.17, 0.02]}, "conductivity_mass_in_electron_masses": {"300 K": [1.5, 1.5, 1.6, 2.2], "600 K": [2.2, 2.2, 2.2, 2.8], "900 K": [3.2, 3.2, 3.2, 3.7]}, "seebeck_mass_in_electron_masses": {"300 K": [2.3, 2.3, 2.3, 2.9], "600 K": [2.8, 2.8, 2.8, 3.2], "900 K": [3.2, 3.2, 3.2, 3.3]}, "highest_power_factor_over_relaxation_time_1e10_W_per_m_K2_s": {"300 K": 9.3, "600 K": 25, "900 K": 32}, "doping_at_that_power_factor_per_cm3": {"300 K": 3e+20, "600 K": 1e+21, "900 K": 1e+21}, "seebeck_coefficient_at_that_power_factor_microvolt_per_K": {"300 K": -135, "600 K": -156, "900 K": -205}, "gap_of_these_bands_eV": 8.66}, "ground_state": {"method": "r²SCAN", "program": "dft", "energy_above_hull_meV_per_atom": 95, "magnetic_order": "none"}, "notes_on_the_results": {"notes": ["The bands are r²SCAN's, corrected by a fit to HSE06's own levels at 84 k-points. Near the edges the fit misses a point that is left out of it by about 9 meV, on average.", "The bands have a gap of 8.66 eV, against a gap of 6.26 eV in r²SCAN with spin–orbit coupling. HSE06 places f bands only roughly, so these results would be unreliable if the narrow f bands of La lay near a band edge, which this calculation doesn't tell.", "Within 0.3 eV of their bottom, the conduction bands have minima at a point near k = (0.34, 0, 0.5) (2 valleys) and at Γ (one valley, 0.14 eV higher). Here k is in the reciprocal axes of the conventional cell. Valleys with a barrier of under 15 meV between them count as one.", "The highest power factor is sought among the dopings of 10¹⁷ to 10²¹ per cm³ that give the coefficient the carriers' own sign, and leave the Fermi level within 0.5 eV of the gap. At 600 and 900 K it is still rising at one of those limits.", "The remaining notes are on the crystal's structure and ground state.", "The crystal lies 95 meV per atom above another structure of this formula, a measured one (COD 9017319) in space group P-3c1."]}, "run_times": {"this_property": ["r²SCAN+SOC single point with band energies, 3 runs (8 atoms, 96 k-points): from 14 s (bands at 63 k-points) to 20 s (bands at 75 k-points) on 16 vCPUs (Intel Xeon), summing to 50 s.", "r²SCAN+SOC single point with band energies (8 atoms, 96 k-points, bands at 16 k-points): 24 s on 4 vCPUs (Intel Xeon).", "Gaussian-process model of a hybrid's correction to the bands, 4 runs: 2 to 4 s each on 4 vCPUs (AMD EPYC), summing to 11 s.", "HSE06+SOC single point with band energies, 3 runs (8 atoms, 54 k-points, light settings): from 39 s to 74 s (both of those: bands at 20 k-points) on 16 vCPUs (Intel Xeon), summing to 2.8 min.", "BoltzTraP2, band interpolation and Boltzmann transport (8 atoms, 17 bands, 155 irreducible k-points): 12 s on 4 vCPUs (AMD EPYC).", "BoltzTraP2, band interpolation and search for valleys (8 atoms, 17 bands, 155 irreducible k-points): 3 s on 4 vCPUs (AMD EPYC).", "Together these used 61 vCPU-minutes."]}}